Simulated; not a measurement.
{"formula": "MgTiIrAl", "space_group": "F-43m", "property": "point defect", "of": {"defect": "Al vacancy"}, "method": {"name": "DD-RSH-CAM supercell at one k-point, with the atoms held where r²SCAN left them after a search in PBEsol, and corrected for its size", "program": "VASP 6.6.1, with our DFT code for the band gap and the permittivities, and pydefect 0.10.1 for the correction"}, "notes": ["Charges from +3 to −3 were calculated, in a supercell of 52 atoms whose images lie 9.8 Å apart. There, at one mean-value k-point, away from Γ, VASP relaxed ten defect structures with PBEsol, and then, with r²SCAN, the best at each charge that the defect held. A relaxation stops, often at its first step in the second functional, once it is predicted to gain under 4 meV more in the first or 8 meV in the second, and that gain is counted. One that runs out of steps may have up to 50 meV left. The size correction (after Kumagai and Oba) uses a static permittivity of 36.", "This method can miss carriers that trap themselves on low-spin Co in its oxides, so it may miss one on Ir here, and a shallow level may in truth be deep.", "A shallow level's depth isn't the hybrid's own, since the model takes its mass and permittivity from the study in r²SCAN.", "The remaining notes are on the crystal's structure and ground state.", "In an intermetallic compound, boride, carbide or silicide of a transition metal, the gap in r²SCAN can be too wide as well as too narrow."], "caution": "Some of these results are doubtful; see the notes after them.", "values": {"host_band_gap_eV": 1.44, "stable_charges": [0, -1, -2, -3], "transition_levels": [{"charges": "0/-1", "above_valence_band_eV": 0.01, "below_conduction_band_eV": 1.43, "kind": "shallow acceptor"}, {"charges": "-1/-2", "above_valence_band_eV": 0.04, "below_conduction_band_eV": 1.4, "kind": "shallow acceptor"}, {"charges": "-2/-3", "above_valence_band_eV": 0.1, "below_conduction_band_eV": 1.35, "kind": "shallow acceptor"}]}, "structure": {"cell": {"a": 6.215}, "sites": [["Mg", "4a", 0, 0, 0], ["Ti", "4c", 0.25, 0.25, 0.25], ["Ir", "4b", 0.5, 0.5, 0.5], ["Al", "4d", 0.75, 0.75, 0.75]], "relaxed_in": "r²SCAN", "starting_structure": "a calculated one from the Open Quantum Materials Database"}, "ground_state": {"method": "r²SCAN", "program": "our DFT code", "energy_above_hull_meV_per_atom": 7, "magnetic_order": "none"}, "notes_on_the_results": {"notes": ["VASP then ran DD-RSH-CAM on two of the defect's structures and on the perfect cell, with the atoms held. Those are the states that were stable in r²SCAN or might become so, and the hybrid hasn't tested any other charge. The valence-band top is the perfect cell's highest level, moved by r²SCAN's step from its k-point to the true top, and the gap of 1.4 eV is DD-RSH-CAM's by our DFT code. These values leave out spin–orbit coupling, which narrows the ground state's gap by 0.07 eV. DD-RSH-CAM's share of exact exchange falls from 100% at short range to 5% at long range, which is the inverse of the crystal's electronic permittivity, and is half way between at 0.3 Å. Where a band edge is made of d levels whose shell isn't full, DD-RSH-CAM's gap can be far too wide: by 1 to 3 eV in the monoxides from MnO to NiO (Liu et al., 2020, J. Phys.: Condens. Matter 32, 015502). In our tests it is 0.7 eV too wide in TiO₂, whose shell is empty, and in LiCoO₂, whose cobalt has no moment, it is 6.5 eV where HSE06 gives 4.2.", "As the Fermi level rises through the gap, the defect's charge goes from 0 to −1, then −2, then −3. (0/−1) is shallow: no deeper state of its hole was found, and a hydrogen-like model with a calculated band mass of 1 free-electron masses binds it by roughly 0.011 eV. (−1/−2) is shallow: no deeper state of its hole was found, and a hydrogen-like model with a calculated band mass of 1 free-electron masses binds it by roughly 0.042 eV. (−2/−3) is shallow: no deeper state of its hole was found, and a hydrogen-like model with a calculated band mass of 1 free-electron masses binds it by roughly 0.095 eV. No positive state was found to be stable in the gap.", "Counting from the valence-band top, the study from r²SCAN's energies, in HSE06's gap of 1.6 eV, has (0/−1) shallow, about 0.011 eV from the valence-band top by a hydrogen-like model; (−1/−2) shallow, about 0.042 eV from the valence-band top by a hydrogen-like model; (−2/−3) shallow, about 0.095 eV from the valence-band top by a hydrogen-like model.", "At a charge of −3, its 4 nearest Mg (at first 2.69 Å away) move about 0.75 Å inwards, its 4 nearest Ir (at first 2.69 Å away) move about 0.1 Å outwards, and its 6 nearest Ti (at first 3.11 Å away) move about 0.15 Å outwards.", "In DD-RSH-CAM some of the charge is in a band at a charge of −2, so that state is left out.", "These further numbers aren't settled. A state at a charge of −2 isn't counted, since some of the charge is in a band. If it is counted, then by DD-RSH-CAM's own states, at −2 and −3, (−2/−3) lies 0.35 eV above the valence-band top. The energy of so spread a hole depends on the cell. At its one k-point, the perfect crystal's highest filled level lies 0.13 eV below the valence-band top, and the hole gains up to 0.11 eV by exchange with itself."], "on_the_method": {"known_error": "This sort of defect wasn't checked systematically, but donors' levels deeper than 0.1 eV were 0.4 eV from measured ones on average, and anion vacancies' 0.2 eV."}}, "run_times": {"this_property": ["Our DFT code, r²SCAN DFPT permittivity and Born charges with their ground state (4 atoms, 7×7×7 k-mesh, further k-points of its own for the field's response): 12 s on 4 vCPUs (AMD EPYC).", "Our DFT code, RPA@r²SCAN dielectric matrix at one q-point with its ground state (4 atoms, 2×2×2 k-mesh, 539 empty bands, 150 eV screening cutoff): 7 s on 4 vCPUs (Intel Xeon).", "Our DFT code, DD-RSH-CAM single point (4 atoms, 6×6×6 k-mesh): 9 s on 16 vCPUs (AMD EPYC).", "Our DFT code, DD-RSH-CAM's screened stand-in single point with band energies (4 atoms, 6×6×6 k-mesh, bands at 2 k-points): 16 s on 16 vCPUs (Intel Xeon).", "Our DFT code, r²SCAN single point (4 atoms, 6×6×6 k-mesh): 4 s on 4 vCPUs (Intel Xeon).", "Our DFT code, HSE06 single point with band energies (4 atoms, 6×6×6 k-mesh, bands at 2 k-points): 13 s on 16 vCPUs (Intel Xeon).", "Our DFT code, r²SCAN single point with band energies (4 atoms, 7×7×7 k-mesh, bands at 4 k-points): 5 s on 4 vCPUs (Intel Xeon).", "Our DFT code, r²SCAN DFPT Γ-point phonons, permittivity and Born charges with their ground state (4 atoms, 7×7×7 k-mesh, further k-points of its own for the field's response): 17 s on 4 vCPUs (Intel Xeon).", "pydefect, finite-size charge corrections, 13 runs: 2 to 3 s each on 4 vCPUs, summing to 33 s.", "Its runs, timed or not, include those on the perfect crystal, and the semilocal search for the defect's structures."]}}